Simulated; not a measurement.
{"formula": "Cr3CoAs4", "space_group": "P2/m", "property": "magnetic moments under pressure", "method": {"name": "r²SCAN, from cells of slightly less and more volume with the shape and atoms relaxed, at 0 K", "program": "dft", "known_error": "In our tests of r²SCAN on three strongly magnetic metals, the net moment's fall with pressure was within 12% of the measured one in two of them, but three times too small in YFe₂, and in 29 crystals whose d ln m/d ln V was 1 or more, another meta-GGA found no magnetic order in half, and typically differed by a factor of two in the rest."}, "notes": ["r²SCAN can give V, Cr or Mn moments that are too large, or that the real metal lacks, and may then make it far too soft. In one test, on ten metals in which a third or more of the atoms were of those elements and had at least 1 μB, three bulk moduli were 24 to 43% below the measured ones, and the rest within 18%.", "The remaining notes are on the crystal's structure and ground state.", "r²SCAN puts the magnetic metals Cr, Fe and Co too low in energy beside many of their compounds, so one that has been made can seem unstable, most of all where that element is among its competing phases.", "r²SCAN can give a metal moments that are too large, or that the real one lacks, and can choose the wrong order.", "r²SCAN's large moments on Cr made several metals' volumes over 5% too large in our tests."], "caution": "The crystal's structure or ground state is in some doubt; see the notes after the results.", "values": {"log_moment_slope_with_log_volume": 1.03, "hydrostatic_bulk_modulus_GPa": 110}, "structure": {"cell": {"a": 5.377, "b": 3.693, "c": 6.422, "beta": 90.19}, "sites": [["Cr", "1a", 0, 0, 0], ["Cr", "1d", 0.5, 0, 0], ["Cr", "1f", 0, 0.5, 0.5], ["Co", "1h", 0.5, 0.5, 0.5], ["As", "2m", 0.267, 0, 0.6598], ["As", "2n", 0.2575, 0.5, 0.1735]], "relaxed_in": "r²SCAN", "starting_structure": "a calculated one, made by putting other elements into a structure from the Materials Project or the Crystallography Open Database and relaxing it with the learned potential PET-OMat"}, "ground_state": {"method": "r²SCAN", "program": "dft", "energy_above_hull_meV_per_atom": 37, "magnetic_order": "ferrimagnetic"}, "notes_on_the_results": {"notes": ["With 2% less and more volume (steps of 0.02 in ln V), and the shape and atoms relaxed, in the same magnetic order, the pressure changes by +2.30 and −2.09 GPa, which is a bulk modulus of 110 GPa. Each 1% of volume changes a by 0.39%, b by 0.32% and c by 0.29%, and the angles too.", "The integral of the spin density's size, which is 1.36 μB per atom, changes by −2.05% when squeezed and by +2.07% when stretched, so d ln m/d ln V is 1.03. The net moment changes by −0.035 and +0.042 μB per formula unit.", "The remaining notes are on the crystal's structure and ground state.", "The crystal's relaxation began in space group Pm with 8 atoms in the primitive cell, and ended within 0.03 Å of the higher symmetry of space group P2/m.", "A non-collinear magnetic order, of which none was calculated, is likely to be lower.", "Against the structure on which the magnetic orders were first compared, the lowest one's relaxation strains the crystal by up to 3.7% and shifts atoms by up to 0.10 Å."]}, "run_times": {"this_property": ["r²SCAN relaxation in a fixed cell, 9 runs (8 atoms, 672 k-points, spin-polarised): from 23 s (1 step) to 55 s (3 steps) on 16 vCPUs (AMD EPYC), summing to 5.8 min."]}}